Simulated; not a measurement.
{"formula": "LaMg2Co", "space_group": "Cmcm", "property": "magnetocrystalline anisotropy and orbital moments", "method": {"name": "r²SCAN with spin–orbit coupling, in the projected form, by second variation, summed by tetrahedra", "program": "dft", "known_error": "On 20 ferromagnetic metals in our tests, given their measured structures and orders, it had the measured easy direction for 16 and the anisotropy constant within a factor of two for 10, but another order can reverse its sign. r²SCAN has no unique form for spins that can tilt. On 60 random magnets with small cells, in the DFT code but with smearing, older PAW data and coarser k-meshes, the spin–orbit part in its multicollinear form, which we trust less, differed from the projected form's by a median of 21%, and had the other sign for 6. In the projected form, second variation came within 10% of self-consistent runs for 56 of the 58 of those that had both."}, "notes": ["These values belong to the calculated collinear order, which may well not be the real one, and another order would have others.", "The anisotropy is for 0 K, and includes the dipolar energy. We haven't tested the orbital moments against measurements.", "The remaining notes are on the crystal's structure and ground state.", "r²SCAN puts the magnetic metals Cr, Fe and Co too low in energy beside many of their compounds, so one that has been made can seem unstable, most of all where that element is among its competing phases.", "r²SCAN can give a metal moments that are too large, or that the real one lacks, and can choose the wrong order."], "caution": "The crystal's structure or ground state is in some doubt; see the notes after the results.", "values": {"anisotropy_constant_MJ_per_m3": 0.051, "anisotropy_energy_meV_per_magnetic_atom": 0.029, "easy_axis": "a", "hard_axis": "[0 0.16 1]", "direction_is_clear_of_the_k_point_error": true, "orbital_moments_μB": {"spins along a": {"La": -0.012, "Co": 0.075}, "spins along [0 1 −0.23]": {"La": 0.0, "Co": 0.069}}}, "structure": {"cell": {"a": 4.042, "b": 10.354, "c": 8.775}, "sites": [["La", "4c", 0, 0.0612, 0.25], ["Mg", "8f", 0, 0.3455, 0.053], ["Co", "4c", 0, 0.7748, 0.25]], "relaxed_in": "r²SCAN", "starting_structure": "a calculated one from the Alexandria database"}, "ground_state": {"method": "r²SCAN", "program": "dft", "energy_above_hull_meV_per_atom": 107, "magnetic_order": "antiferromagnetic"}, "notes_on_the_results": {"notes": ["In the calculated order, spins are parallel out to 4.04 Å, and opposed in half of the Co–Co pairs at 4.86 Å and in none at 5.56 Å. The real crystal's pattern can be another.", "Spin–orbit coupling is added to the collinear state by second variation. In r²SCAN the spin moments within atomic spheres are La ±0.08, Co ±1.57 μB.", "The easiest direction is a. Spins along [0 1 −0.23] cost 0.0293 meV per magnetic atom more, and along [0 0.16 1], the hardest, 0.1115. The barrier between the first two is K = 0.051 MJ/m³, to within about 0.011 from the k-points and how they are summed. The order has less symmetry than the crystal, and these directions are for one of its domains.", "In meV per magnetic atom, the energy along [0 1 −0.23] less that along a is made of +0.0385 from spin–orbit coupling in second variation with smearing, −0.0126 from removing the smearing and +0.0034 from the dipolar fields between the atoms (without a sample's shape). Half the change in each element's spin–orbit energy is La −0.0243, Mg +0.0010, Co +0.0623. That splits what two elements cause together equally between them, and would add up to the first part if second order were exact.", "Orbital moments are means over a site's atoms, projected on orthogonalised (Löwdin) atomic orbitals, in second variation, and positive where parallel to the atom's spin.", "The dipolar part is summed over the spin density of the run without spin–orbit coupling. It leaves out each atom's field on itself, taking an atom to be all the points that lie nearest to it. With touching spheres as the atoms, it would be +0.0045 meV per magnetic atom, in place of +0.0034.", "In its projected form, r²SCAN sees the spin density only along the direction that is being tested, so a tilt of the spins away from that direction has no exchange field.", "The finest k-mesh has 960 points. The directions' energies are summed on it by tetrahedra, which have no smearing but converge more slowly with the k-mesh. The density, the spin and orbital moments and the elements' shares have a Gaussian smearing of 0.1 eV. The PAW data and the cutoff, of 561 eV, are the defaults of the DFT code.", "The remaining notes are on the crystal's structure and ground state.", "In its magnetic order, a distortion shifts atoms by up to 0.01 Å, which is averaged out in the structure that is given."]}, "run_times": {"this_property": ["r²SCAN single point (16 atoms, 120 k-points, spin-polarised): 32 s on 8 vCPUs (Intel Xeon).", "NumPy and SciPy, dipolar sum over the spin density: 4 s on 8 vCPUs (Intel Xeon).", "r²SCAN single point with force-theorem magnetic anisotropy, continued from the converged state, 2 runs (16 atoms, 120 k-points, spin-polarised): 1.7 min and 6.7 min (960-point k-mesh for the non-self-consistent bands) on 8 vCPUs (Intel Xeon).", "Together these used 72 vCPU-minutes."]}}